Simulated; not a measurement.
{"formula": "MgNb2O6", "space_group": "Pbcn", "property": "point defect", "of": {"defect": "O vacancy", "site": ["O", "8d", 0.0793, 0.1154, 0.5904]}, "method": {"name": "DD-RSH-CAM supercell at one k-point, with the atoms relaxed from where r²SCAN left them after a search in PBEsol, and corrected for its size, with r²SCAN's changes of energy in a larger supercell of 288 atoms", "program": "VASP 6.6.1, with our DFT code for the band gap and the permittivities, and pydefect 0.10.1 for the correction", "known_error": "Seven anion vacancies' levels were 0.2 eV from measured ones on average; those tests had no larger supercell and no relaxation in the hybrid."}, "notes": ["The remaining notes are on the crystal's structure and ground state.", "In a wide-gap oxide of Ti, V, Nb, Ta, Mo or W, the gap in r²SCAN is typically 0 to 15% below the measured edge of absorption, by our tests."], "caution": "Some of these results are doubtful; see the notes after them.", "values": {"host_band_gap_eV": 6.53, "stable_charges": [2, 1, 0, -1, -2], "further_charges_may_be_stable": true, "transition_levels": [{"charges": "+2/+1", "above_valence_band_eV": 4.22, "below_conduction_band_eV": 2.31}, {"charges": "+1/0", "above_valence_band_eV": 4.86, "below_conduction_band_eV": 1.68}, {"charges": "0/-1", "above_valence_band_eV": 4.89, "below_conduction_band_eV": 1.64}, {"charges": "-1/-2", "above_valence_band_eV": 5.49, "below_conduction_band_eV": 1.04}], "capture_of_a_carrier": {"charge_before": 1, "captures": "hole", "zero_phonon_line_eV": 4.22, "relaxation_energy_eV": 1.28, "mean_phonon_energy_meV": 81, "huang_rhys_factor": 15.8, "classical_barrier_to_nonradiative_capture_eV": 1.69, "emission_peak_if_radiative_eV": 2.94, "emission_width_at_300_K_eV": 0.79}}, "structure": {"cell": {"a": 14.218, "b": 5.716, "c": 5.028}, "sites": [["Mg", "4c", 0, 0.1655, 0.25], ["Nb", "8d", 0.1597, 0.3161, 0.748], ["O", "8d", 0.0793, 0.1154, 0.5904], ["O", "8d", 0.0958, 0.3948, 0.0714], ["O", "8d", 0.2444, 0.375, 0.4202]], "relaxed_in": "r²SCAN", "starting_structure": "a measured one from the Crystallography Open Database"}, "ground_state": {"method": "r²SCAN", "program": "our DFT code", "energy_above_hull_meV_per_atom": 0, "magnetic_order": "none"}, "notes_on_the_results": {"notes": ["Charges from +2 to −2 were calculated, in a supercell of 144 atoms whose images lie 11.4 Å apart. There, at one mean-value k-point, away from Γ, VASP relaxed 33 defect structures with PBEsol, and then, with r²SCAN, the best at each charge that the defect held. A relaxation stops, often at its first step in the second functional, once it is predicted to gain under 4 meV more in the first or 8 meV in the second, and that gain is counted. One that runs out of steps may have up to 50 meV left. The size correction (after Kumagai and Oba) uses a static permittivity of 14 to 32 by axis. Each of three sites of O had its own search through the charges. The numbers here are for the site O1, on which the defect costs least in r²SCAN, to within 0.1 eV, in mid-gap.", "VASP then relaxed the perfect cell and six of the defect's structures in DD-RSH-CAM, on the same lattice. The perfect cell's atoms moved by up to 0.04 Å, which gained 0.93 eV, and the defect's structures were given the same moves beforehand. The valence-band top is the perfect cell's highest level, moved by r²SCAN's step from its k-point to the true top. The gap of 6.53 eV is DD-RSH-CAM's by our DFT code on r²SCAN's structure, plus the 0.18 eV by which relaxing widened it at the cell's k-point. DD-RSH-CAM's share of exact exchange falls from 100% at short range to 22% at long range, which is the inverse of the crystal's electronic permittivity, and is half way between at 0.3 Å. Where a band edge is made of d levels whose shell isn't full, DD-RSH-CAM's gap can be far too wide: by 1 to 3 eV in the monoxides from MnO to NiO (Liu et al., 2020, J. Phys.: Condens. Matter 32, 015502). In our tests it is 0.7 eV too wide in TiO₂, whose shell is empty, and in LiCoO₂, whose cobalt has no moment, it is 6.5 eV where HSE06 gives 4.2.", "With r²SCAN, VASP also relaxed the states that are stable or nearly so in a larger supercell, of 288 atoms whose images lie 15.2 Å apart, and corrected them likewise. That changed their energies by +0.02 eV at +2, −0.03 eV at +1, −0.02 eV at 0, −0.05 eV at −1 and −0.05 eV at −2. DD-RSH-CAM wasn't run in that cell, and its energies at those charges are given the same changes.", "As the Fermi level rises through the gap, the defect's charge goes from +2 to +1, then 0, then −1, then −2. (+2/+1) lies 4.22 eV above the valence-band top and 2.31 eV below the conduction-band bottom. (+1/0) lies 4.86 eV above the valence-band top and 1.68 eV below the conduction-band bottom. (0/−1) lies 4.89 eV above the valence-band top and 1.64 eV below the conduction-band bottom. (−1/−2) lies 5.49 eV above the valence-band top and 1.04 eV below the conduction-band bottom.", "Counting from the valence-band top, the study from r²SCAN's energies, in HSE06's gap of 5.2 eV, has (+2/+1) at 3.57 eV; (+1/0) unsettled at 4.13 eV. That puts (+2/+1) 1.63 eV below HSE06's conduction-band bottom. That study's energy at a charge of +1 isn't plain r²SCAN's, whose self-interaction tends to spread a carrier. The trapped electron's energy is taken from its orbital, as calculated in the same structure without that carrier.", "At a charge of +2, its nearest Nb (at first 1.78 Å away) moves about 0.55 Å outwards, and its 2 nearest Mg (at first 2.08 to 2.14 Å away) move about 0.25 Å outwards. At a charge of +1, with one unpaired electron and 84% of the atoms' spin on one Nb, its nearest Nb (at first 1.78 Å away) moves about 0.45 Å outwards, and its 2 nearest Mg (at first 2.08 to 2.14 Å away) move about 0.25 Å outwards. At a charge of 0, with two unpaired electrons and 71% of the atoms' spin on one Nb, its nearest Nb (at first 1.78 Å away) moves about 0.4 Å outwards, and its 2 nearest Mg (at first 2.08 to 2.14 Å away) move about 0.2 Å outwards. At a charge of −1, with one unpaired electron and 70% of the atoms' spin on one Nb, its nearest Nb (at first 1.78 Å away) moves about 0.5 Å outwards, and its 2 nearest Mg (at first 2.08 to 2.14 Å away) move about 0.25 Å outwards. At a charge of −2, its nearest Nb (at first 1.78 Å away) moves about 0.55 Å outwards, and its 2 nearest Mg (at first 2.08 to 2.14 Å away) move about 0.25 Å outwards.", "The defect's own relaxation in DD-RSH-CAM gained 0.05 eV at +2, 0.22 eV at +1, 0.08 eV at 0, 0.14 eV at −1 and 0.11 eV at −2. With self-interaction taken out, the study in r²SCAN traps an electron 1.63 eV from the conduction-band bottom, at a charge of +1. Methods can differ by half an eV or more on such a carrier, even on one structure.", "At a charge of +1 the defect can capture a hole from the valence-band top, which frees 4.22 eV. The atoms then move, by 2.3 amu^½ Å in mass-weighted distance, and give 1.28 eV to phonons, so the emission peaks at 2.94 eV. Of that relaxation, 0.29 eV is the correction for the cell's size, mostly for the ions' polarisation beyond it. The motion and its forces are only those within the cell. By the forces that set off that motion, the phonons' mean energy is 81 meV, and so the Huang–Rhys factor is 16. That makes the band 0.76 eV wide at half its height in the cold, and 0.79 eV at 300 K. The two states' parabolas cross 1.7 eV up, which is the classical barrier to capture without light. Any error in DD-RSH-CAM's gap passes into these energies. Stiff modes rule the phonons' mean energy, so the Huang–Rhys factor is a lower bound. This hybrid's light wasn't checked against measurement.", "The levels on the other sites are only for information, and are from r²SCAN's energies in the first supercell, counted from HSE06's valence-band top. On O2 it costs 0.29 eV more in mid-gap, and has (+2/+1) at 3.31 eV; (+1/0) at 3.73 eV; (0/−1) at 4.47 eV. On O3 it costs 0.47 eV more in mid-gap, and has (+2/+1) at 3.36 eV; (+1/0) at 3.80 eV; (0/−1) at 4.40 eV; (−1/−2) at 4.78 eV. Another site is within 0.1 eV of the cheapest somewhere in the gap, and its deepest level may differ from the reported site's by over 0.25 eV, so the real crystal may have both sites' levels.", "Each charge's spin was chosen at a k-point that splits degenerate levels, and in PBEsol unless another came close there, so a higher one may be the true one. An element's sites are numbered in the order in which the structure lists them.", "The charge 0 is stable by only 0.01 eV, which is within this method's error, so it may not be stable at all."]}, "run_times": {"this_property": ["Our DFT code, r²SCAN DFPT permittivity and Born charges with their ground state (36 atoms, 24 k-points, further k-points of its own for the field's response): 18 s on 16 vCPUs (AMD EPYC).", "Our DFT code, RPA@r²SCAN dielectric matrix at one q-point with its ground state (36 atoms, 2 k-points, 1,705 empty bands, 150 eV screening cutoff): 54 s on 16 vCPUs (AMD EPYC).", "Our DFT code, DD-RSH-CAM single point (36 atoms, 18 k-points): 98 s on 16 vCPUs (AMD EPYC).", "Our DFT code, DD-RSH-CAM's screened stand-in single point with band energies (36 atoms, 18 k-points, bands at 6 k-points): 3.8 min on 16 vCPUs (AMD EPYC).", "Our DFT code, r²SCAN single point (36 atoms, 24 k-points): 10 s on 4 vCPUs (AMD EPYC 9R45).", "Our DFT code, HSE06 single point with band energies (36 atoms, 18 k-points, bands at 6 k-points): 3.7 min on 16 vCPUs (AMD EPYC).", "Our DFT code, r²SCAN single point with band energies (36 atoms, 50 k-points, bands at 4 k-points): 7 s on 16 vCPUs (AMD EPYC).", "Our DFT code, r²SCAN DFPT Γ-point phonons, permittivity and Born charges with their ground state (36 atoms, 24 k-points, further k-points of its own for the field's response): 1.8 min on 16 vCPUs (Intel Xeon).", "pydefect, finite-size charge corrections, 53 runs: 2 to 7 s each on 4 vCPUs, summing to 2.2 min.", "Its runs, timed or not, include those on the perfect crystal, and the semilocal search for the defect's structures."]}}